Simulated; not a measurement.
{"formula": "MgNiZn", "space_group": "Imma", "property": "plasma frequency and Fermi velocity", "method": {"name": "r²SCAN", "program": "The DFT code and BoltzTraP2 26.3.1", "known_error": "In our tests on 28 metals, its plasma frequencies missed the measured ones by 13% in the median and were mostly too high, most of all in the magnets Fe and FeSn, at 1.7 and 2.6 times the measured."}, "notes": ["BoltzTraP2 interpolated the bands from 2744 irreducible k-points. The sums over the Fermi surface are at 300 K, without spin–orbit coupling. The plasma frequency is Drude's, unscreened. All electrons are taken to have one mean free path λ, which isn't calculated. Correlations that make electrons heavier are left out."], "structure": {"cell": {"a": 4.922, "b": 5.085, "c": 6.782}, "sites": [["Mg", "4e", 0, 0.25, 0.6341], ["Ni", "4a", 0, 0, 0], ["Zn", "4c", 0.25, 0.25, 0.25]], "relaxed_in": "r²SCAN", "starting_structure": "a calculated one from the Open Quantum Materials Database"}, "values": {"plasma_frequency_eV": 5.35, "rms_fermi_velocity_1e5_m_per_s": 6.33, "resistivity_times_mean_free_path_1e-16_ohm_m2": 11.6, "lowest_plasma_frequency_eV": 3.83, "highest_plasma_frequency_eV": 6.39, "resistivity_times_mean_free_path_along_best_axis_1e-16_ohm_m2": 8.29, "resistivity_times_mean_free_path_along_worst_axis_1e-16_ohm_m2": 23.0}, "ground_state": {"method": "r²SCAN", "program": "dft", "energy_above_hull_meV_per_atom": 0, "magnetic_order": "none"}, "notes_on_the_results": {"notes": ["The plasma frequency is 6.39 eV along c, 5.51 along a and 3.83 along b, with a root mean square of 5.35. On their own k-mesh, these sums have 0.39 states per eV and atom at the Fermi level.", "The resistivity times λ is 8.29 × 10⁻¹⁶ Ω m² along c, 10.6 along a and 23.0 along b, with a harmonic mean of 11.6."]}, "run_times": {"this_property": ["r²SCAN single point with band energies, 2 runs (6 atoms, 8×8×8 k-mesh): 16 s (bands at 171 k-points) and 19 s (bands at 320 k-points) on 4 vCPUs (AMD EPYC).", "r²SCAN single point with band energies, 2 runs (6 atoms, 8×8×8 k-mesh): 8 s (bands at 428 k-points) and 12 s (bands at 1,000 k-points) on 16 vCPUs (AMD EPYC).", "BoltzTraP2, band interpolation and Boltzmann transport, 4 runs (6 atoms, 4 bands): from 10 s (171 irreducible k-points) to 67 s (2,744 irreducible k-points) on 4 vCPUs, summing to 1.7 min.", "r²SCAN single point with band energies, 2 runs (6 atoms, 8×8×8 k-mesh, bands at 320 k-points): 17 to 18 s each on 4 vCPUs (AMD EPYC).", "r²SCAN single point with band energies, 2 runs (6 atoms, 8×8×8 k-mesh, bands at 1,372 k-points): 13 to 15 s each on 16 vCPUs (AMD EPYC).", "Together these used 24 vCPU-minutes."]}}